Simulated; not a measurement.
{"formula": "LaIrZn2", "space_group": "R3m", "property": "relaxed structure and formation energy", "method": {"name": "r²SCAN", "program": "our DFT code", "known_error": "On alloys and other crystals with few anions or none in our tests, it missed measured formation enthalpies by 0.05 eV per atom and volumes by 1.5% on average. Its competing phases and elements may have used any of our builds. Put on one zero, their energies agreed within 0.13 meV per atom in nine of ten, but about one magnetic run in fifty ended in another state."}, "notes": ["A learned potential took the relaxation's first steps, and DFT finished it. No distortion of lower symmetry was looked for, except any that an order of spins or orbitals brings, so the crystal may be unstable against one.", "The values with spin–orbit coupling rest on a further run, with no atom moved. All the others leave it out. In our tests on six compounds, our DFT code and VASP differed by 0.01 eV per atom on average in the coupling's effect on the formation energy.", "The hull is built from a list of measured and predicted phases of these elements, in the same method. Most of those were relaxed by a learned potential and then loosely by DFT, which in a few left the potential's cell as it was.", "In our tests the cohesive energies of 22 transition metals missed by 0.4 eV per atom on average, and a compound carries its elements' errors in proportion.", "The states at the Fermi level are averaged over about 0.1 eV.", "A label such as Zn1 counts that element's sites, in the structure's order.", "The formation energy is relative to double hcp La, fcc Ir and hcp Zn."], "structure": {"cell": {"a": 4.367, "c": 15.096}, "sites": [["La", "3a", 0, 0, 0], ["Ir", "3a", 0, 0, 0.199], ["Zn", "3a", 0, 0, 0.5241], ["Zn", "3a", 0, 0, 0.8021]], "relaxed_in": "r²SCAN", "before_relaxation": {"source": "a calculated one from the Alexandria database", "space_group": "R3m", "cell": {"a": 4.424, "c": 14.981}, "sites": [["La", "3a", 0, 0, 0], ["Ir", "3a", 0, 0, 0.1997], ["Zn", "3a", 0, 0, 0.5256], ["Zn", "3a", 0, 0, 0.7997]]}}, "values": {"formation_energy_eV_per_atom": -0.496, "energy_above_hull_meV_per_atom": 76, "cohesive_energy_eV_per_atom": 4.0, "band_gap_eV": 0.0, "states_at_fermi_level_per_eV_per_atom": 0.62, "unenhanced_sommerfeld_coefficient_mJ_per_K2_per_mol_of_atoms": 1.47, "density_g_per_cm3": 9.23, "volume_Å3_per_atom": 20.78, "magnetic_order": "none", "formation_energy_with_spin_orbit_eV_per_atom": -0.486, "band_gap_with_spin_orbit_eV": 0.0, "states_at_fermi_level_with_spin_orbit_per_eV_per_atom": 0.61, "dimensions_of_bonding": 3, "is_polar": true, "nearest_neighbours_Å": {"Ir–Zn": 2.52, "Zn–Zn": 2.66, "La–Zn": 2.99}, "neighbours": {"La": "7 Zn (1 at 2.99, 3 at 3.25 and 3 at 3.32 Å) and 4 Ir (1 at 3.00 and 3 at 3.24 Å)", "Ir": "6 Zn (3 at 2.52 and 3 at 2.70 Å) and 4 La (1 at 3.00 and 3 at 3.24 Å)", "Zn1": "3 Ir at 2.52 Å, 3 Zn at 2.66 Å and 3 La at 3.32 Å", "Zn2": "3 Zn at 2.66 Å, 3 Ir at 2.70 Å and 4 La (1 at 2.99 and 3 at 3.25 Å)"}, "lowest_mixture_of_other_formulas": [{"formula": "LaIrZn", "space_group": "Pnma", "share_of_atoms": 0.45, "formation_energy_eV_per_atom": -0.681, "structure_is_by_analogy": true}, {"formula": "LaIr2Zn3", "space_group": "P6/mmm", "share_of_atoms": 0.3, "formation_energy_eV_per_atom": -0.569, "structure_is_from": "Alexandria"}, {"formula": "LaZn4", "space_group": "Cmcm", "share_of_atoms": 0.25, "formation_energy_eV_per_atom": -0.372, "structure_is_from": "the Materials Project"}], "energy_above_that_mixture_meV_per_atom": 74}, "notes_on_the_results": {"notes": ["The crystal lies 76 meV per atom above another structure of this formula, one from Alexandria in space group Pnma. That structure has a formation energy of −0.572 eV per atom and 19.7 Å³ per atom, and is listed with 32 atoms in its primitive cell. On its own mesh of k-points, that structure's gap is zero in r²SCAN.", "No lower state came from starting with parallel or opposed spins."]}, "run_times": {"relaxation_and_ground_state": ["The learned potential PET-MAD, first guess at the structure, which DFT may not use (4 atoms): 17 s on 4 vCPUs (Intel Xeon).", "Our DFT code, r²SCAN single point, 7 runs: from 12 s (4 atoms, 128 k-points, spin-polarised) to 34 s (8 atoms, 256 k-points, spin-polarised, light settings) on 4 vCPUs (Intel Xeon), summing to 2.2 min.", "Our DFT code, r²SCAN single point, 2 runs (8 atoms, spin-polarised, light settings): 5 s (224 k-points) and 15 s (256 k-points) on 16 vCPUs.", "Our DFT code, r²SCAN relaxation (4 atoms, 675 k-points, 6 steps): 26 s on 4 vCPUs (Intel Xeon).", "Our DFT code, r²SCAN relaxation (4 atoms, 2,700 k-points, 5 steps): 29 s on 16 vCPUs (Intel Xeon).", "Our DFT code, r²SCAN single point with band energies (4 atoms, 675 k-points, bands at 264 k-points): 32 s on 4 vCPUs (Intel Xeon).", "Our DFT code, r²SCAN single point with density of states (4 atoms, 2,000 k-points): 21 s on 4 vCPUs (Intel Xeon).", "Our DFT code, r²SCAN+SOC single point with density of states (4 atoms, 2,000 k-points): 11 s on 16 vCPUs (AMD EPYC).", "Together these used 31 vCPU-minutes."]}}